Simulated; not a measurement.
{"formula": "Ca4Mn3RuSi4", "space_group": "P-4m2", "property": "magnetic ground state among collinear orders", "method": {"name": "r²SCAN", "program": "dft", "known_error": "On metals of V to Ni other than oxides and halides in our tests, it told rightly whether a magnet has a net moment or is an antiferromagnet in 82 of 96, made strong magnets' net moments 14% too large on average, and gave moments to 13 of 22 that have no magnetic order. Its competing phases and elements may have used any of our builds. Put on one zero, their energies agreed within 0.13 meV per atom in nine of ten, but about one magnetic run in fifty ended in another state."}, "notes": ["The moments are spins alone, and a site's is that within a sphere whose radius is about 0.4 of its atom's shortest bond.", "A label such as Mn1 counts that element's sites, in the structure's order.", "Moments that are too large can reverse the polarisation's sign, as they do in iron.", "In our tests r²SCAN made most magnetic metals' net moments too large, a few by over half. A weak moment can be several times too large, and even a large one may not be real."], "caution": "Some of these results are doubtful; see the notes after them.", "structure": {"cell": {"a": 4.151, "c": 14.062}, "sites": [["Ca", "2g", 0, 0.5, 0.1693], ["Ca", "2g", 0, 0.5, 0.6619], ["Mn", "1a", 0, 0, 0], ["Mn", "1b", 0.5, 0.5, 0], ["Mn", "1c", 0.5, 0.5, 0.5], ["Ru", "1d", 0, 0, 0.5], ["Si", "2g", 0, 0.5, 0.4068], ["Si", "2g", 0, 0.5, 0.8941]], "relaxed_in": "r²SCAN", "starting_structure": "a calculated one, made by putting other elements into a structure from the Materials Project or the Crystallography Open Database and relaxing it with the learned potential PET-OMat"}, "values": {"magnetic_order": "ferrimagnetic", "kind_of_order_is_decided_in_this_method": false, "net_moment_μB_per_formula_unit": 2.63, "magnetisation_T": 0.13, "site_moments_μB": {"Mn1": 3.7, "Mn2": -3.71, "Mn3": 3.17, "Ru": -0.25, "Si1": -0.08}, "spin_polarisation_at_fermi_level_percent": -3, "list_of_orders": [{"order": "the ground state's order (spins opposed in all of the Mn1–Mn2 pairs at 2.94 Å, none of the Mn1–Mn1 pairs at 4.16 Å and all of the Mn2–Mn3 pairs at 7.02 Å)", "energy_meV_per_magnetic_atom": -197}, {"order": "spins opposed in all of the Mn1–Mn2 pairs at 2.94 Å, none of the Mn1–Mn1 pairs at 4.16 Å and half of the Mn2–Mn3 pairs at 7.02 Å", "energy_meV_per_magnetic_atom": -195}, {"order": "spins opposed in all of the Mn1–Mn2 pairs at 2.94 Å, none of the Mn1–Mn1 pairs at 4.16 Å and none of the Mn2–Mn3 pairs at 7.02 Å", "energy_meV_per_magnetic_atom": -192}, {"order": "parallel spins", "energy_meV_per_magnetic_atom": 0}]}, "ground_state": {"method": "r²SCAN", "program": "dft", "energy_above_hull_meV_per_atom": 34}, "notes_on_the_results": {"notes": ["By their coarse meshes of k-points, the list's energies can be several meV off.", "The polarisation is averaged over about 0.1 eV, and is negative since it favours the minority spin.", "The magnetic order is undecided, since the lowest states are too close to rank with confidence. One of them has opposed spins and no net moment, and the values are for another. Spins are opposed in all of the Mn1–Mn2 pairs at 2.94 Å and in none of the Mn1–Mn1 pairs at 4.15 Å.", "This is the lowest state found from 12 collinear starts. The list's distances and energies, per Mn, are from rougher runs with fewer k-points, on the structure relaxed from parallel spins. With the two compared states relaxed and with the full k-points, this state lies 199 meV per Mn below parallel spins. The list leaves out further states, from −71 up."]}}